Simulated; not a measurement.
{"formula": "LaAl(BO3)2", "space_group": "R-3", "property": "Seebeck coefficient against doping and temperature", "of": {"carriers": "holes"}, "method": {"name": "Boltzmann equation at a constant relaxation time, on HSE06's bands with spin–orbit coupling, as our own script fitted them to its levels and r²SCAN's", "program": "The DFT code and BoltzTraP2 26.3.1", "known_error": "In our only tests with gaps over 1 eV in r²SCAN, on three oxides and TiCoSb, whose gaps reach 2.2 eV, it fell short of all 14 measured coefficients, typically by a third."}, "notes": ["BoltzTraP2 interpolated the bands from 283 k-points that symmetry leaves distinct, and misses further points near the edges by about 2 meV.", "Each mass is that of one parabolic band with as many holes and the same conductivity or Seebeck coefficient.", "The values without an axis are for grains of all orientations side by side.", "While one sign of carrier conducts, the coefficient depends on how the relaxation time changes with energy, and not on its length. The second set of values has scattering in proportion to the density of states, which in doped crystals missed measurements by more, nearly always falling short, and sometimes had the wrong sign.", "Doping only moves the Fermi level in the static crystal's bands, which is crude at 10²¹ per cm³. Phonon drag and polarons are left out, and whether the crystal can be so doped or so heated isn't calculated.", "The remaining notes are on the crystal's structure and ground state.", "The gap in r²SCAN is typically 20 to 30% too narrow, by our tests."], "caution": "Some of these results are doubtful; see the notes after them.", "values": {"net_doping_per_cm3": [1e+18, 1e+19, 1e+20, 1e+21], "seebeck_coefficient_microvolt_per_K": {"300 K": [799, 600, 403, 209], "600 K": [853, 655, 456, 258], "900 K": [881, 683, 484, 286]}, "seebeck_coefficient_with_scattering_by_density_of_states_microvolt_per_K": {"300 K": [738, 540, 343, 158], "600 K": [824, 626, 428, 232], "900 K": [872, 673, 475, 278]}, "seebeck_coefficient_by_axis_microvolt_per_K": {"a": {"300 K": [797, 599, 401, 207], "600 K": [851, 653, 454, 256], "900 K": [878, 680, 481, 282]}, "c": {"300 K": [807, 609, 411, 217], "600 K": [862, 664, 465, 267], "900 K": [894, 696, 498, 299]}}, "conductivity_over_relaxation_time_1e18_per_ohm_m_s": {"300 K": [0.0082, 0.082, 0.81, 7.6], "600 K": [0.0052, 0.052, 0.52, 5.0], "900 K": [0.0038, 0.038, 0.37, 3.6]}, "conductivity_over_relaxation_time_by_axis_1e18_per_ohm_m_s": {"a": {"300 K": [0.01, 0.1, 1.0, 9.5], "600 K": [0.0064, 0.064, 0.64, 6.1], "900 K": [0.0046, 0.046, 0.46, 4.4]}, "c": {"300 K": [0.0041, 0.041, 0.41, 3.9], "600 K": [0.0028, 0.028, 0.28, 2.7], "900 K": [0.0021, 0.021, 0.21, 2.1]}}, "fermi_level_below_the_valence_band_top_eV": {"300 K": [-0.18, -0.12, -0.06, 0.0], "600 K": [-0.42, -0.3, -0.18, -0.06], "900 K": [-0.68, -0.5, -0.32, -0.14]}, "conductivity_mass_in_electron_masses": {"300 K": [3.4, 3.5, 3.5, 3.7], "600 K": [5.4, 5.4, 5.4, 5.7], "900 K": [7.5, 7.5, 7.5, 7.8]}, "seebeck_mass_in_electron_masses": {"300 K": [11, 11, 11, 10], "600 K": [8.1, 8.1, 8.1, 7.8], "900 K": [6.7, 6.7, 6.7, 6.5]}, "highest_power_factor_over_relaxation_time_1e10_W_per_m_K2_s": {"300 K": 33, "600 K": 33, "900 K": 29}, "doping_at_that_power_factor_per_cm3": {"300 K": 1e+21, "600 K": 1e+21, "900 K": 1e+21}, "seebeck_coefficient_at_that_power_factor_microvolt_per_K": {"300 K": 209, "600 K": 258, "900 K": 286}, "gap_of_these_bands_eV": 7.06}, "structure": {"cell": {"a": 4.804, "c": 15.83}, "sites": [["La", "3a", 0, 0, 0], ["Al", "3b", 0, 0, 0.5], ["B", "6c", 0, 0, 0.2341], ["O", "18f", 0.0205, 0.4199, 0.9046]], "relaxed_in": "r²SCAN", "starting_structure": "a calculated one from the Alexandria database"}, "ground_state": {"method": "r²SCAN", "program": "dft", "energy_above_hull_meV_per_atom": 10, "magnetic_order": "none"}, "notes_on_the_results": {"notes": ["The bands are r²SCAN's, corrected by a fit to HSE06's own levels at 101 k-points. Near the edges the fit misses a point that is left out of it by about 22 meV, on average.", "The bands have a gap of 7.06 eV, against a gap of 5.24 eV in r²SCAN with spin–orbit coupling. HSE06 places f bands only roughly, so these results would be unreliable if the narrow f bands of La lay near a band edge, which this calculation doesn't tell.", "Within 0.3 eV of their top, the valence bands have maxima at a point near k = (0.25, −0.24, 0.61) (6 valleys), at a point near k = (0.03, 0.36, 0.54) (6 valleys, 0.15 eV lower), at Γ (one valley, 0.25 eV lower) and at Γ (one valley, 0.28 eV lower). Here k is in the reciprocal axes of the conventional cell. Near the conduction band's bottom the fit misses one of HSE06's own levels by 102 meV. Valleys with a barrier of under 15 meV between them count as one.", "The highest power factor is sought among the dopings of 10¹⁷ to 10²¹ per cm³ that give the coefficient the carriers' own sign, and leave the Fermi level within 0.5 eV of the gap. At 300, 600 and 900 K it is still rising at one of those limits."]}, "run_times": {"this_property": ["r²SCAN+SOC single point with band energies, 4 runs (10 atoms, 98 k-points): from 7 s (bands at 14 k-points) to 22 s (bands at 187 k-points) on 16 vCPUs (AMD EPYC), summing to 50 s.", "Gaussian-process model of a hybrid's correction to the bands, 5 runs: 3 to 5 s each on 4 vCPUs (AMD EPYC), summing to 18 s.", "HSE06+SOC single point with band energies, 4 runs (10 atoms, 4×4×4 k-mesh, light settings): from 53 s to 60 s (both of those: bands at 20 k-points) on 16 vCPUs (AMD EPYC), summing to 3.8 min.", "BoltzTraP2, band interpolation and Boltzmann transport (10 atoms, 15 bands, 283 irreducible k-points): 11 s on 4 vCPUs (AMD EPYC).", "BoltzTraP2, band interpolation and search for valleys (10 atoms, 15 bands, 283 irreducible k-points): 4 s on 4 vCPUs (AMD EPYC).", "Together these used 76 vCPU-minutes."]}}